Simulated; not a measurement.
{"material": "amorphous Si₅₆C₄₄ at 2.342 g/cm³", "family": "covalent amorphous films", "design": {"base": "C", "second": "Si", "second_percent": 56, "third": null, "third_percent": 0, "fourth": null, "fourth_percent": 0, "packing": 92}, "nominal_atomic_percent": {"C": 44.0, "Si": 56.0}, "method": "One cell of this glass, which learned potentials quenched from the melt and DFT then relaxed. One cell's values scatter about the glass's. Springs hindered gas molecules from forming while it was hot, and where there is Si they also hinder any O from bonding to C or H. The density is an input. So fast a quench leaves far more dangling bonds than a real film has, and the composition may really crystallise or unmix. VASP then calculated the cells in r²SCAN+rVV10 at one k-point, without spin. A cell counts as relaxed if no force is over 0.15 eV/Å. A learned potential proposes how the ions follow a strain or a field, and directions in which it slides are pinned. That can leave one cell's modulus a fifth too high. The moduli are Voigt's averages, an upper bound. Neighbours are counted within 0.4 Å of the sum of their covalent radii but not across four-membered rings, and their means are over the atoms other than hydrogen. The mean bond length averages each kind of bond's median, and leaves out bonds to hydrogen. The formation energy is from the elements' crystals and molecules, whose runs had their own cutoff and k-meshes, with no correction. The electrons' responses are plain r²SCAN's. The spectrum is of independent electrons on a finer mesh, with the empty bands raised by HSE06's shift. The index is at 633 nm, from ε∞ in a finite field, with that spectrum's dispersion. A defect's absorption can pull a cell's index below √ε∞.", "check_against_measurements": {"summary": "Against measurements on deposited films, at their measured densities, this method's mean error, and its root-mean-square error in a change, were: Young's modulus 15% high and 31% (9 cases, and 4 with no value); index 31% high and 76% (10 cases, and 7 with no value); dielectric constant κ 4% low and 23% (13 cases, and 1 with no value). Over amorphous materials of all sorts, they were 1% high and 2% for 50 bond lengths, and 1% high and 13% for 53 coordination numbers. The index did no better than predicting no change. No formation energy or thermal conductivity was compared.", "properties": {"Young's modulus": {"bar": "missed, with an error in a change of 31%, against a bar of 22% and 143% for predicting no change", "least_change_taken_as_resolved": "37%"}, "dielectric constant κ": {"bar": "missed, with an error in a change of 23%, against a bar of 15% and 40% for predicting no change", "least_change_taken_as_resolved": "27%"}, "mean bond length": {"bar": "missed, with an error in a change of 2.7% among films, against a bar of 2% and 22% for predicting no change", "least_change_taken_as_resolved": "4%"}, "mean coordination number": {"bar": "missed, with an error in a change of 13% (15% among films), against a bar of 10% and 69% for predicting no change", "least_change_taken_as_resolved": "17%"}}, "failed": {"refractive index": "an error in a change of 76%, against a bar of 3.5% and 18% for predicting no change"}}, "atoms_in_the_cell": {"C": 44, "Si": 56}, "density_g_per_cm3": 2.342, "youngs_modulus_gpa": 167.436, "mean_coordination": 3.78, "mean_bond_length_angstrom": 1.976, "formation_energy_ev_per_atom": 0.314, "pressure_gpa": -8.35, "static_dielectric_constant": 12.754, "refractive_index": 3.065, "bulk_modulus_gpa": 81.477, "shear_modulus_gpa": 72.327, "electronic_dielectric_constant": 8.472, "hse06_gap_between_levels_at_gamma_ev": 0.914, "failures": [], "structure_from_the_learned_potential": {"cubic_cell_side_angstrom": 11.421, "positions_angstrom": {"C": [[6.567, 8.456, 1.802], [2.415, 5.508, 3.44], [6.689, 5.324, 8.485], [0.954, 0.8, 9.532], [8.004, 0.513, 0.163], [1.0, 3.368, 1.725], [8.722, 0.343, 3.049], [5.291, 4.174, 10.822], [6.687, 3.063, 1.705], [8.464, 3.144, 4.352], [10.881, 5.18, 4.306], [6.16, 9.865, 6.58], [11.192, 3.658, 10.578], [11.082, 5.935, 1.35], [4.487, 7.587, 10.912], [2.547, 3.357, 9.955], [4.495, 5.485, 6.27], [2.416, 5.694, 11.286], [5.448, 7.581, 4.473], [5.03, 5.908, 1.739], [10.934, 0.612, 0.791], [8.789, 7.832, 7.688], [3.632, 3.158, 1.657], [1.182, 8.53, 0.453], [10.867, 6.987, 9.918], [9.758, 9.158, 1.925], [5.431, 10.067, 10.75], [9.64, 4.739, 8.165], [2.55, 7.393, 5.515], [4.96, 1.372, 10.77], [0.379, 8.041, 3.531], [7.874, 5.761, 5.648], [8.138, 8.906, 4.481], [9.472, 3.109, 1.548], [7.647, 8.125, 10.181], [8.168, 0.508, 5.773], [7.662, 11.201, 8.915], [8.554, 5.316, 11.046], [5.636, 4.391, 3.835], [0.063, 6.626, 6.698], [8.111, 2.871, 10.148], [10.25, 9.897, 9.998], [8.257, 5.847, 2.667], [3.25, 8.249, 2.238]], "Si": [[9.271, 11.068, 1.327], [6.94, 0.411, 4.122], [6.011, 5.724, 5.07], [9.205, 2.116, 3.072], [6.581, 4.978, 2.276], [6.638, 2.803, 3.632], [4.383, 8.972, 9.633], [10.247, 6.575, 8.102], [6.472, 0.103, 10.506], [2.633, 5.209, 9.276], [1.613, 7.523, 7.153], [8.694, 1.08, 9.833], [5.155, 2.767, 0.692], [0.636, 4.949, 2.762], [7.25, 11.102, 7.14], [5.364, 8.587, 7.582], [2.17, 2.124, 2.463], [8.682, 9.46, 9.19], [10.817, 0.198, 10.28], [11.038, 2.593, 0.783], [8.151, 8.203, 2.642], [4.837, 4.871, 8.016], [10.848, 7.027, 4.903], [6.38, 9.268, 4.875], [11.033, 9.794, 3.391], [7.135, 7.247, 8.499], [5.093, 7.673, 2.585], [8.933, 4.985, 4.241], [2.678, 5.461, 5.37], [9.517, 4.085, 9.903], [3.88, 11.099, 11.078], [2.421, 9.817, 1.309], [0.909, 2.634, 9.364], [0.424, 4.887, 5.972], [4.534, 5.791, 11.377], [0.246, 8.815, 10.224], [4.01, 4.694, 2.758], [2.358, 3.829, 0.431], [10.79, 3.354, 7.381], [1.92, 10.717, 9.602], [8.702, 7.568, 5.759], [2.764, 7.486, 0.522], [4.314, 7.373, 5.959], [9.053, 7.004, 10.599], [0.878, 0.015, 2.018], [9.327, 5.094, 1.352], [6.183, 8.531, 0.042], [8.012, 2.368, 0.591], [9.11, 10.616, 4.54], [2.187, 7.486, 3.655], [8.699, 2.418, 6.099], [0.346, 5.578, 11.018], [11.221, 7.853, 1.686], [4.358, 2.968, 9.636], [7.992, 4.631, 7.223], [7.01, 4.438, 10.141]]}}, "structure_relaxed_by_dft": {"cubic_cell_side_angstrom": 11.421, "positions_angstrom": {"C": [[6.563, 8.476, 1.815], [2.404, 5.537, 3.419], [6.684, 5.318, 8.47], [1.035, 0.692, 9.558], [8.014, 0.532, 0.149], [0.999, 3.352, 1.755], [8.713, 0.351, 3.046], [5.286, 4.185, 10.801], [6.688, 3.092, 1.682], [8.438, 3.159, 4.344], [10.873, 5.168, 4.283], [6.124, 9.867, 6.564], [11.215, 3.63, 10.572], [11.086, 5.939, 1.323], [4.447, 7.626, 10.91], [2.555, 3.339, 9.96], [4.494, 5.484, 6.245], [2.419, 5.666, 11.3], [5.453, 7.584, 4.473], [5.019, 5.927, 1.705], [10.938, 0.596, 0.785], [8.768, 7.825, 7.69], [3.628, 3.15, 1.68], [1.18, 8.515, 0.453], [10.869, 6.952, 9.917], [9.769, 9.189, 1.931], [5.45, 10.078, 10.75], [9.658, 4.72, 8.147], [2.546, 7.416, 5.531], [4.977, 1.371, 10.791], [0.365, 8.041, 3.54], [7.871, 5.752, 5.643], [8.139, 8.897, 4.49], [9.475, 3.111, 1.539], [7.65, 8.121, 10.196], [8.131, 0.522, 5.765], [7.669, 11.188, 8.908], [8.565, 5.299, 11.023], [5.644, 4.408, 3.808], [0.055, 6.646, 6.669], [8.122, 2.86, 10.131], [10.268, 9.873, 9.95], [8.267, 5.862, 2.646], [3.244, 8.273, 2.26]], "Si": [[9.273, 11.081, 1.327], [6.945, 0.418, 4.11], [6.008, 5.72, 5.063], [9.149, 2.135, 3.055], [6.579, 5.006, 2.25], [6.61, 2.813, 3.61], [4.349, 9.042, 9.634], [10.253, 6.558, 8.082], [6.493, 0.112, 10.493], [2.609, 5.187, 9.255], [1.582, 7.593, 7.153], [8.724, 1.064, 9.82], [5.135, 2.803, 0.698], [0.627, 4.939, 2.74], [7.24, 11.084, 7.133], [5.363, 8.598, 7.602], [2.188, 2.266, 2.869], [8.687, 9.438, 9.177], [10.842, 0.152, 10.312], [11.056, 2.578, 0.79], [8.161, 8.215, 2.654], [4.816, 4.882, 8.003], [10.835, 7.016, 4.873], [6.375, 9.285, 4.838], [11.053, 9.824, 3.37], [7.126, 7.239, 8.514], [5.087, 7.671, 2.583], [8.922, 4.991, 4.222], [2.674, 5.464, 5.352], [9.538, 4.064, 9.893], [3.958, 11.137, 11.177], [2.353, 9.839, 1.364], [0.947, 2.576, 9.374], [0.425, 4.886, 5.941], [4.492, 5.792, 11.326], [0.259, 8.767, 10.205], [4.008, 4.698, 2.741], [2.356, 3.778, 0.475], [10.8, 3.335, 7.349], [1.936, 10.544, 9.6], [8.685, 7.548, 5.755], [2.752, 7.481, 0.559], [4.306, 7.38, 5.949], [9.055, 6.982, 10.577], [0.903, 0.123, 2.103], [9.338, 5.082, 1.346], [6.176, 8.535, 0.055], [8.012, 2.379, 0.578], [9.128, 10.618, 4.556], [2.184, 7.49, 3.666], [8.672, 2.42, 6.085], [0.365, 5.545, 11.004], [11.231, 7.849, 1.692], [4.363, 2.964, 9.594], [7.993, 4.635, 7.221], [7.013, 4.429, 10.128]]}}, "run_times": ["melt and quenches on learned NEPs in LAMMPS, and an anneal on PET-MAD-S 1.6, 6 runs (100 atoms): 4,724 to 5,529 s each on 4 vCPUs (AMD EPYC).", "r²SCAN+rVV10 relaxation in VASP, 5 runs (100 atoms): 303 to 980 s each on 16 vCPUs (AMD EPYC, Intel Xeon).", "r²SCAN response to a field in VASP, 2 runs (100 atoms): 2,046 to 2,385 s each on 16 vCPUs (AMD EPYC).", "r²SCAN response to a field in VASP (again, by damped steps, as the Born charges had missed their sum rule), 2 runs (100 atoms): 5,191 to 6,049 s each on 16 vCPUs (AMD EPYC).", "r²SCAN+rVV10 force constants in VASP, 2 runs (100 atoms): 464 to 924 s each on 16 vCPUs (AMD EPYC, Intel Xeon).", "r²SCAN+rVV10 elastic constants in VASP, 5 runs (100 atoms): 682 to 1,230 s each on 16 vCPUs (AMD EPYC, Intel Xeon).", "HSE06 levels in VASP, 3 runs (100 atoms): 83 to 134 s each on 16 vCPUs (AMD EPYC, Intel Xeon).", "r²SCAN optical spectrum in VASP, 3 runs (100 atoms): 452 to 643 s each on 16 vCPUs (AMD EPYC).", "r²SCAN response to a field in VASP, with no result: 63 s on 16 vCPUs (AMD EPYC)."]}